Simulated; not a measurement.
{"material": "amorphous Ge₂₄Sb₈S₅₀Te₁₈", "nominal_atomic_percent": {"Ge": 24.0, "S": 50.0, "Sb": 8.0, "Te": 18.0}, "how_its_cells_were_made": "A learned potential (a NEP) cooled 6 melts of about 100 atoms (starting temperature 1200 K) at 0.7 K/ps, under 0.3 GPa, and another, PET-MAD, annealed them. VASP, in r²SCAN+rVV10 without spin, then relaxed each glass's atoms and volume at 0 K. The melts were cooled under a load, which was chosen to bring six trial glasses near their measured densities. So fast a quench leaves more disorder than a real glass has, and the composition may really crystallise or unmix.", "cells": 6, "density": {"method": "The volume that VASP's r²SCAN+rVV10 gave after the learned potential's quench.", "known_error": "It was about 4% under the measured density in 32 chalcogenide glasses and films.", "g_per_cm3": 3.75}, "thermal_conductivity": {"method": "Calculated by the harmonic theory of Allen and Feldman, in r²SCAN+rVV10 without spin, by our plane-wave PAW DFT code. That relaxed each cell's atoms again at its volume, to 0.003 eV/Å, and found its force constants by perturbation theory, at 300 eV and Γ. They were interpolated to 4×4×4 wavevectors, with the long-ranged forces of the Born charges. Those forces are left out in cell 3, where the filled and empty levels at that k-point, which may be a defect's, lie within 0.5 eV, and the levels there are smeared by 0.05 eV. A mode's diffusivity sums its couplings to the others by the heat flux, and we gave that sum's delta function a Gaussian's standard deviation of 0.49 to 0.5 meV, which is four spacings of the lower half of the modes. The modes have Bose–Einstein statistics, and the structure is frozen at every temperature. Anharmonicity, the long free paths of sound waves, any electrons' heat and a film's interfaces are left out.", "known_error": "It usually reads low, and it failed its check on changes. For about 35 chalcogenide glasses and films at room temperature, it gave a median of about 0.75 of the measured value, and 0.6 to 1.15 for eight in ten. Most bulk selenides read about 0.7, as did Ge₂Sb₂Te₅, the best-measured film, while one laboratory's films and two Te-rich glasses mostly read high. It followed the changes among bulk Ge–Ga–Se glasses, but among like tellurides it did worse than assuming none. Other temperatures are unchecked, and many such glasses soften or crystallise below 600 K.", "numerical_tests": "In tests on about ten chalcogenide cells, another k-point moved the value at 300 K by up to 4%, and the recommended 500 eV by about 1% at most. Leaving out the Born charges' forces lowered it by 2 to 6%. VASP's force constants, with our own sum, gave 7% more in one cell. Twice the atoms moved GeSe₂'s by −1 ± 3%.", "cautions": ["Some of these results are doubtful; see the notes after them."], "at_300_k_w_per_m_k": 0.168, "its_standard_error_over_the_cells": 0.005, "by_cell_at_300_k_w_per_m_k": {"1": 0.173, "2": 0.148, "3": 0.166, "4": 0.157, "5": 0.178, "6": 0.184}, "thermal_diffusivity_at_300_k_mm2_per_s": 0.13, "by_temperature_w_per_m_k": {"100 K": 0.142, "150 K": 0.155, "200 K": 0.162, "250 K": 0.165, "300 K": 0.168, "400 K": 0.17, "500 K": 0.172, "600 K": 0.172}, "notes_on_the_results": {"cautions": ["In cells 1 and 6, some interpolated modes away from Γ are imaginary, and are left out."]}}, "minimum_thermal_conductivity": {"method": "Cahill and Pohl's formula, for comparison, with the speeds of sound from Voigt's averages of VASP's r²SCAN+rVV10 elastic constants. For those a learned potential proposed how the ions follow a strain.", "known_error": "It reads high. For about 35 chalcogenides, the value at 300 K was a median 1.3 times the measured one, and 1.1 to 2.1 for eight in ten. Such cells' Young's moduli average about 14% under the measured ones, so the speeds are probably a little low.", "longitudinal_and_transverse_speeds_km_per_s": [2.56, 1.41], "at_300_k_w_per_m_k": 0.31, "at_high_temperature_w_per_m_k": 0.32}, "thermodynamics": {"method": "Our harmonic sums over the same r²SCAN+rVV10 modes of our DFT code, at constant volume.", "known_error": "They weren't checked against measurements. They leave out anharmonicity, expansion, the glass transition and the configurational entropy.", "heat_capacity_j_per_g_k": {"100 K": 0.223, "150 K": 0.278, "200 K": 0.311, "250 K": 0.331, "300 K": 0.343, "400 K": 0.357, "500 K": 0.364, "600 K": 0.368}, "vibrational_entropy_at_300_k_j_per_k_and_mole_of_atoms": 35.8, "zero_point_energy_mev_per_atom": 35.4}, "vibrations": {"method": "Our sums over the same harmonic r²SCAN+rVV10 modes and Allen–Feldman diffusivities of our DFT code, with the cells pooled. A participation ratio is 1 where all atoms share a mode's energy equally.", "known_error": "They weren't checked against measurements. In four cells of various glasses, VASP's wavenumbers agreed within about 5 cm⁻¹ (root mean square). So small a cell describes the lowest band poorly, and overstates a localised mode's participation ratio.", "columns": ["per cent of the modes", "their mean diffusivity in mm²/s", "per cent of the conductivity at 300 K", "their mean participation ratio at Γ", "per cent of the infrared intensity at Γ, by the Born charges of cells 1, 2, 4, 5 and 6"], "by_wavenumber_per_cm": {"0 to 50": [12.6, 0.355, 37.6, 0.33, 1.6], "50 to 100": [19.7, 0.191, 31.4, 0.37, 4.0], "100 to 150": [17.8, 0.109, 15.9, 0.33, 7.2], "150 to 200": [13.0, 0.055, 5.8, 0.22, 6.0], "200 to 250": [3.7, 0.013, 0.4, 0.07, 3.1], "250 to 300": [3.9, 0.02, 0.6, 0.05, 13.2], "300 to 350": [10.1, 0.035, 2.4, 0.11, 25.5], "350 to 400": [12.2, 0.054, 4.2, 0.17, 28.1], "400 to 450": [6.9, 0.038, 1.6, 0.13, 11.2], "450 to 500": [0.1, 0.0, 0.0, 0.06, 0.0]}}, "dielectric_response": {"method": "Perturbation theory in r²SCAN+rVV10 by our DFT code, on one shifted k-point, with the ions' part from the harmonic modes at Γ. One soft mode can dominate that part in a cell, so these are medians over cells 1, 2, 4, 5 and 6.", "known_error": "These weren't checked against measurements, and defect levels in a quenched cell's gap can inflate them. In 99 chalcogenide cells the electronic constant was a median 6% above that of a method in VASP, and the static one 9%. In cell 6, the program warned that the k-points may be too few for this response.", "electronic_dielectric_constant": 6.86, "static_dielectric_constant": 12.1, "mean_born_charges_e": {"Ge": 2.61, "S": -1.57, "Sb": 2.66, "Te": -0.26}}, "run_times": ["r²SCAN+rVV10 relaxation, perturbation theory with a field and Allen–Feldman sums in our DFT code, 5 runs (100 atoms): 700 to 853 s each on 16 vCPUs (AMD EPYC).", "r²SCAN+rVV10 relaxation, perturbation theory and Allen–Feldman sums in our DFT code (100 atoms): 625 s on 16 vCPUs (AMD EPYC)."]}